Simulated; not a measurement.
{"formula": "Tl2Ba(SeO3)2", "space_group": "R-3m", "property": "relaxed structure and formation energy", "method": {"name": "r²SCAN+rVV10", "program": "our DFT code", "known_error": "On layered crystals in our tests, it missed measured formation enthalpies by 0.08 eV per atom and volumes by 1.9% on average. Its competing phases and elements may have used any of our builds. Put on one zero, their energies agreed within 0.13 meV per atom in nine of ten, but about one magnetic run in fifty ended in another state."}, "notes": ["A learned potential took the relaxation's first steps, and DFT finished it. No distortion of lower symmetry was looked for, except any that an order of spins or orbitals brings, so the crystal may be unstable against one.", "The values with spin–orbit coupling rest on a further run, with no atom moved. All the others leave it out. In our tests on six compounds, our DFT code and VASP differed by 0.01 eV per atom on average in the coupling's effect on the formation energy.", "The hull is built from a list of measured and predicted phases of these elements, in the same method. Most of those were relaxed by a learned potential and then loosely by DFT, which in a few left the potential's cell as it was.", "Without spin–orbit coupling, which lowers free atoms of Tl, Pb, Bi and Po, the cohesive energy is too high.", "The formation energy is relative to hcp Tl, bcc Ba, trigonal Se and O₂ molecules.", "Our list of phases has no other structure of this formula, so none was compared.", "The gap in r²SCAN+rVV10 is typically 20 to 30% too narrow, by our tests.", "With spin–orbit coupling a gap in r²SCAN+rVV10 is usually too narrow, so it needn't be nearer the real one than the gap without."], "values": {"formation_energy_eV_per_atom": -1.358, "energy_above_hull_meV_per_atom": 117, "cohesive_energy_eV_per_atom": 4.03, "band_gap_eV": 3.89, "gap_is_direct": false, "least_direct_gap_eV": 4.07, "density_g_per_cm3": 4.48, "volume_Å3_per_atom": 26.96, "magnetic_order": "none", "formation_energy_with_spin_orbit_eV_per_atom": -1.324, "band_gap_with_spin_orbit_eV": 3.7, "least_direct_gap_with_spin_orbit_eV": 3.82, "dimensions_of_bonding": 2, "is_polar": false, "nearest_neighbours_Å": {"Se–O": 1.7, "Ba–O": 2.59, "Tl–O": 2.87}, "neighbours": {"Tl": "9 O (3 at 2.87 and 6 at 3.27 Å)", "Ba": "6 O at 2.59 Å [BaO₆ octahedron, angles 83 to 97°]", "Se": "3 O at 1.70 Å [SeO₃ trigonal pyramid]", "O": "1 Se at 1.70 Å, 1 Ba at 2.59 Å and 3 Tl (1 at 2.87 and 2 at 3.27 Å)"}, "shortest_distances_of_other_pairs_Å": {"Tl–Se": 3.22, "Tl–Ba": 3.92}, "lowest_mixture_of_other_formulas": [{"formula": "Tl2SeO3", "space_group": "P2_1/c", "share_of_atoms": 0.545, "formation_energy_eV_per_atom": -0.936, "structure_is_from": "OQMD"}, {"formula": "BaSeO3", "space_group": "P2_1/m", "share_of_atoms": 0.455, "formation_energy_eV_per_atom": -2.12, "structure_is_from": "the Materials Project"}], "energy_above_that_mixture_meV_per_atom": 117}, "structure": {"cell": {"a": 6.491, "c": 24.381}, "sites": [["Tl", "6c", 0, 0, 0.2864], ["Ba", "3a", 0, 0, 0], ["Se", "6c", 0, 0, 0.4185], ["O", "18h", 0.134, 0.866, 0.6135]], "relaxed_in": "r²SCAN+rVV10", "before_relaxation": {"source": "a calculated one from the Alexandria database", "space_group": "R-3m", "cell": {"a": 6.625, "c": 24.895}, "sites": [["Tl", "6c", 0, 0, 0.2859], ["Ba", "3a", 0, 0, 0], ["Se", "6c", 0, 0, 0.4179], ["O", "18h", 0.1342, 0.8658, 0.6134]]}}, "notes_on_the_results": {"notes": ["Through its 9 O, Tl shares faces with 3 Tl, 3 Ba and 1 Se, edges with 3 Se, and corners with 6 Tl. Through its 6 O, Ba shares faces with 6 Tl, and corners with 6 Se. Through its 3 O, Se shares a face with 1 Tl, edges with 3 Tl, and corners with 3 Ba.", "The strongest bonds, judged by their lengths, form layers, and the shortest contact between those is Se–Se at 3.97 Å.", "No moments survive from a start with parallel spins.", "The band gap is indirect, from the zone-boundary point k = (0, 0.5, 1) to the zone-boundary point k = (0.5, 0, 0.5). The least direct gap lies at a point near k = (0.5, 0, 0). Here k is in the reciprocal axes of the conventional cell."]}, "run_times": {"relaxation_and_ground_state": ["The learned potential PET-MAD, first guess at the structure, which DFT may not use (11 atoms): 12 s on 4 vCPUs (Intel Xeon).", "Our DFT code, r²SCAN+rVV10 single point, 2 runs (11 atoms): 8 s (25 k-points) and 14 s (36 k-points, spin-polarised) on 4 vCPUs (Intel Xeon).", "Our DFT code, r²SCAN+rVV10 relaxation (11 atoms, 36 k-points, 6 steps): 30 s on 4 vCPUs (Intel Xeon).", "Our DFT code, r²SCAN+rVV10 relaxation (11 atoms, 196 k-points, 2 steps): 4 s on 16 vCPUs (AMD EPYC).", "Our DFT code, r²SCAN+rVV10 single point with band energies, 2 runs (11 atoms, 36 k-points): 18 s (bands at 15 k-points) and 24 s (bands at 41 k-points) on 4 vCPUs (Intel Xeon).", "Our DFT code, r²SCAN+rVV10 single point with band energies (11 atoms, 36 k-points, bands at 54 k-points): 13 s on 16 vCPUs (Intel Xeon).", "Our DFT code, r²SCAN+rVV10+SOC single point with band energies, 2 runs (11 atoms, 25 k-points): 5 s (with a search for the band edges over many further k-points) and 7 s (bands at 10 k-points) on 16 vCPUs.", "Together these used 15 vCPU-minutes."]}}